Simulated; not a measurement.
{"molecule": "Mo(NCMe)2", "what": "How bis(acetonitrile)molybdenum ionises, takes up an electron and breaks into ions, in the gas", "formula": "C4H6MoN2", "ligands": {"NCMe": "acetonitrile"}, "about": "Each species is calculated as one molecule in vacuum, in its lowest form found. Molecules are chosen to fill series, and some have never been made.", "note": "Mo(NCMe)2 has 2 further Mo–C contacts at a bonding distance (2.01 Å).", "series": ["The ions of MoL2 (L neutral), in the gas", "The ions of MoClₙ(NCMe)2, in the gas", "Ions by the loss of L from MoL2 (L neutral), in the gas", "Ions by the loss of NCMe from MoClₙ(NCMe)2, in the gas"], "method": {"program": "PySCF 2.15.1, with density fitting. Our own code converges most of its orbitals, by direct minimisation, moves the atoms, and does some of its sums in a faster order.", "structures": "Relaxed in ωB97X-D3(BJ) and def2-TZVP (def2-SVP on C and H past 12 atoms), with core potentials beyond Kr, and with diffuse s and p functions for an anion. Differences of its forces gave the harmonic vibrations. Hirshfeld's charges and spins rest on spherical, spin-restricted Hartree–Fock atoms in their ground configurations, with fractional fillings.", "search": "A neutral's shapes, conformers and spins were searched with the learned potential OrbMol-v2, and then with DFT. Each ion was relaxed in its likely spins, first in def2-SVP, from the neutral's structure, from forms that the potential proposed and, with up to 8 atoms, from stretched and bent ones. It's the lowest form that any start reached, even if its bonds changed. Other isomers weren't searched for, and may lie lower. Anions were also given a start with an acetonitrile bound side-on. For Mo(NCMe)2 the neutral was also given a start with its acetonitrile side-on, and the ions started from an earlier search's forms too. DFT then also relaxed Mo(NCMe)2⁻ and Mo(NCMe)⁻ from the potential's forms with an acetonitrile split into CH3 and CN on the metal. No neutral had such a start, so an affinity to one of those forms includes the energy of its change of bonds. Whatever its spin, such a further form is given only if, with the shared terms, it's over 0.05 eV below the first in ωB97M-V, and below it in another functional too.", "energies": "Differences of single points on those structures, with all electrons and scalar relativity (X2C), in x2c-TZVPPall with diffuse s, p and d functions (on H, x2c-TZVPall with a diffuse s). Each electronic state is the lowest found in ωB97X-D3(BJ), and the other methods start from it. Open shells are unrestricted, and so is a singlet where that was found to lower it. The main method is ωB97M-V, whose VV10 term is added after convergence, and B2GP-PLYP is a double hybrid. Each species has the spin that is lowest in ωB97M-V, unless all three other functionals put another lower. PBE0, and r²SCAN more so, tend to spread a hole or an extra electron too widely, which makes such ions too stable. An anion counts only if it holds its electron, in ωB97M-V and at its own structure, since the energy of one that doesn't depends on the basis.", "CCSD(T)": "On BHandHLYP's determinant of the same state, in x2c-QZVPPall with diffuse s to f functions (on H, x2c-TZVPPall with diffuse s and p). The empty orbitals are cut to the natural ones with fillings over about 10⁻⁴, and MP2 adds the rest. The valence is correlated, with the outer core of groups 1 to 12 and the filled d shell of groups 13 and 14. It isn't extrapolated to a complete basis.", "shared_terms": "Every method's value includes the same spin–orbit shift, from two-component X2C with Boettger's screening, in a split-valence basis, with 30% exact and 70% non-collinear Slater exchange, whose spin part is scaled where a transition metal's spin would otherwise change. In tests that scaling itself lowered a state by up to 0.14 eV (2% of an ionisation energy), and which states had it isn't recorded. The shift can also miss much of a degenerate level's lowering, which matters most in small radicals of heavy metals. Adiabatic values and thresholds are for 0 K, with the same unscaled zero-point energies. Vertical ones have none. An affinity is positive where the anion lies below the neutral.", "neutrals_whose_search_was_refined_in_PBE0-D3(BJ)_in_dft": ["MeCN"]}, "checks_against_measurements": ["On 24 measured vertical ionisation energies of transition metals' compounds (d⁰ and d¹⁰ halides and oxides, metallocenes and two carbonyls), ωB97M-V is off by a mean of 0.22 eV (2.3%), which passes the limit of 5% that was set beforehand, as do its trends. It had no case like this one, so this counts as unchecked.", "On 23 measured adiabatic ionisation energies of transition metals' compounds (small oxides, carbonyls, Cp compounds and three monofluorides), ωB97M-V is off by a mean of 0.22 eV (2.9%), which passes the limit of 5% that was set beforehand, as do its trends. It had no case like this one, so this counts as unchecked.", "On 36 measured adiabatic electron affinities of transition metals' compounds (mostly oxides and carbonyls, with only two halides), ωB97M-V is off by a mean of 0.20 eV (9.8%), which passes the limit of 12% that was set beforehand, as do its trends. It had no case like this one, so this counts as unchecked.", "On 14 measured vertical detachment energies (two thirds of them of metal halides' closed-shell anions), ωB97M-V is off by a mean of 0.13 eV (2.7%), but that is too few to judge. It gave no value for 1 more. Its mean signed error is -2.0%, and its largest is 0.22 eV. Its differences between related molecules are 17% off, and 5 of the 5 that are clearly not zero have the right sign. The other methods' mean errors are PBE0-D3(BJ) 11.1% on 14, r²SCAN-D4 15.0% on 14, B2GP-PLYP-D3(BJ) 5.4% on 14, CCSD(T) 1.2% on 14.", "On 16 measured thresholds of dissociative ionisation (of halomethanes, three hydrides and three carbonyls), ωB97M-V is off by a mean of 0.25 eV (2.1%), which passes the limit of 3% that was set beforehand, as do its trends. It had no case like this one, so this counts as unchecked.", "Vertical affinities and the other thresholds have no check of their own."], "check_of_the_search": "120 of these molecules, of up to 25 atoms, were drawn at random and calculated again from other starts, with twice the search. Of 63 main-group ones, 59 kept their ionisation energies and adiabatic affinity within 0.05 eV (about 0.5% of an ionisation energy), and in 1 a value changed by over 0.2 eV or only one search found the ion. Of 57 with a transition metal, 54 kept their ionisation energies and adiabatic affinity within 0.05 eV (about 0.5% of an ionisation energy), and in none a value changed by over 0.2 eV or only one search found the ion.", "check_in_a_second_code": "Psi4 1.11 repeated ωB97M-V's single points for 56 small molecules drawn at random, from its own first guess and with no search for the electronic state. Of 99 adiabatic ionisation energies and affinities, 88 agree within 0.02 eV (about 0.2% of an ionisation energy, or 1% of an affinity), and 9 differ by over 0.1 eV. In 8 of those Psi4's total energies are the higher, as they would be if it stopped in a higher state. The median difference is 0.3 meV. ", "doubts": ["Some of these results are doubtful; see the notes after them."], "ionisation": {"vertical_ionisation_energy": {"eV": {"ωB97M-V": 7.53, "PBE0-D3(BJ)": 7.56, "r²SCAN-D4": 7.51, "B2GP-PLYP-D3(BJ)": 7.46, "CCSD(T)": 7.57}, "agreement": "They agree on its sign, and span 0.11 eV (1% of ωB97M-V's).", "of_which_eV": {"spin–orbit": -0.01}}, "adiabatic_ionisation_energy": {"the_ion_is": "rearranged", "eV": {"ωB97M-V": 5.11, "PBE0-D3(BJ)": 5.32, "r²SCAN-D4": 5.48, "B2GP-PLYP-D3(BJ)": 5.31, "CCSD(T)": 5.32}, "agreement": "They agree on its sign, and span 0.37 eV (7% of ωB97M-V's).", "of_which_eV": {"zero-point": 0.0, "spin–orbit": 0.01}}, "the_ion's_relaxation_from_the_neutral's_structure_in_ωB97M-V_eV": -2.43, "the_orbital_that_is_emptied_in_ωB97M-V": {"percent_on": {"Mo 4d": 64, "Mo 5s": 18, "C 2p": 10, "N 2p": 4}, "rms_radius_Å": 1.5, "without_that_electron_it_is_a": "doublet"}, "notes": ["Mo(NCMe)2⁺ has 2 stretched or broken Mo–C bonds (3.30 Å).", "A spectrum is unlikely to show the adiabatic value, since that form is so unlike the neutral, and a barrier may lie between them.", "In the search's def2-SVP, the lowest form with the neutral's bonds is a doublet 1.6 eV higher, which may not be a minimum."]}, "attachment": {"vertical_electron_affinity": {"eV": {"ωB97M-V": 0.74, "PBE0-D3(BJ)": 0.7, "r²SCAN-D4": 0.79, "B2GP-PLYP-D3(BJ)": 0.88, "CCSD(T)": 0.91}, "agreement": "They agree on its sign, and span 0.21 eV (28% of ωB97M-V's).", "of_which_eV": {"spin–orbit": 0.0}}, "adiabatic_electron_affinity": {"the_ion_is": "rearranged", "eV": {"ωB97M-V": 2.09, "PBE0-D3(BJ)": 1.79, "r²SCAN-D4": 1.81, "B2GP-PLYP-D3(BJ)": 1.9, "CCSD(T)": 2.05}, "agreement": "They agree on its sign, and span 0.30 eV (14% of ωB97M-V's).", "of_which_eV": {"zero-point": 0.16, "spin–orbit": 0.0}}, "anion's_vertical_detachment_energy": {"the_ion_is": "rearranged", "eV": {"ωB97M-V": 2.43, "PBE0-D3(BJ)": 2.41, "r²SCAN-D4": 2.32, "B2GP-PLYP-D3(BJ)": 2.34, "CCSD(T)": 2.41}, "agreement": "They agree on its sign, and span 0.11 eV (5% of ωB97M-V's).", "of_which_eV": {"spin–orbit": 0.0}}, "the_ion's_relaxation_from_the_neutral's_structure_in_ωB97M-V_eV": -1.2, "the_extra_electron's_orbital_in_the_relaxed_anion_in_ωB97M-V": {"percent_on": {"Mo 4d": 71, "N 2p": 11, "C 2p": 6}, "rms_radius_Å": 1.7, "without_that_electron_it_is_a": "triplet"}, "notes": ["Mo(NCMe)2⁻ has 1 stretched or broken Mo–N bond (3.36 Å), 1 stretched or broken C–C bond (3.06 Å) and 1 new Mo–C contact at a bonding distance (2.17 Å).", "A spectrum is unlikely to show the adiabatic value, since that form is so unlike the neutral, and a barrier may lie between them.", "In ωB97M-V a quartet form of Mo(NCMe)2⁻ with no acetonitrile split lies 0.86 eV higher at 0 K, and gives an affinity of 1.23 eV."]}, "breaking": {"a_threshold_is": "The least energy that an electron has to bring, for two parts at rest in their lowest forms. An ion can appear later than that, since no barrier or rate of breaking is calculated, and attachment happens only at the molecule's resonances, which aren't calculated either. A negative threshold means that the step gives out energy. To break a bond into neutrals or an ion pair, an electron usually has to excite the molecule first, which can take several eV more than the energy given. Only the breaks that are listed were calculated, and another, such as one within a ligand or the loss of H2 or HX, may need less.", "breaks": [{"parts": [{"species": "Mo(NCMe)", "name": "(acetonitrile)molybdenum", "spins": {"Mo(NCMe)": "quintet", "Mo(NCMe)⁺": "sextet", "Mo(NCMe)⁻": "sextet"}, "in_ωB97M-V_eV": {"adiabatic ionisation energy, to Mo(NCMe)⁺ (rearranged)": 5.4, "adiabatic electron affinity, to Mo(NCMe)⁻ (rearranged)": 2.38}, "notes": ["Mo(NCMe) has 1 further Mo–C contact at a bonding distance (2.03 Å).", "Mo(NCMe)⁺ has 1 stretched or broken Mo–C bond (3.28 Å).", "In the search's def2-SVP, the lowest form with the neutral's bonds is a quartet 1.4 eV higher, which may not be a minimum.", "Mo(NCMe)⁻ has 1 stretched or broken Mo–N bond (3.40 Å), 1 stretched or broken C–C bond (4.50 Å) and 1 new Mo–C contact at a bonding distance (2.27 Å).", "In ωB97M-V a sextet form of Mo(NCMe)⁻ with no acetonitrile split lies 1.76 eV higher at 0 K, and gives an affinity of 0.62 eV."]}, {"species": "MeCN", "name": "acetonitrile", "spins": {"MeCN": "singlet", "MeCN⁺": "doublet"}, "in_ωB97M-V_eV": {"adiabatic ionisation energy": 11.86}, "notes": ["No form of MeCN⁻ was found that holds its electron and lies less than 1 eV above MeCN, in ωB97X-D3(BJ) and without zero-point energy."]}], "thresholds": [{"bond dissociation energy at 0 K": "Mo(NCMe)2 → Mo(NCMe) + MeCN", "eV": {"ωB97M-V": 1.71, "PBE0-D3(BJ)": 1.84, "r²SCAN-D4": 1.91, "B2GP-PLYP-D3(BJ)": 1.95, "CCSD(T)": 1.84}, "agreement": "They agree on its sign, and span 0.24 eV (14% of ωB97M-V's).", "of_which_eV": {"zero-point": -0.06, "spin–orbit": 0.01}}, {"dissociative ionisation": "e⁻ + Mo(NCMe)2 → Mo(NCMe)⁺ (rearranged) + MeCN + 2 e⁻", "eV": {"ωB97M-V": 7.11, "PBE0-D3(BJ)": 7.49, "r²SCAN-D4": 7.71, "B2GP-PLYP-D3(BJ)": 7.46, "CCSD(T)": 7.43}, "agreement": "They agree on its sign, and span 0.60 eV (8% of ωB97M-V's).", "of_which_eV": {"zero-point": -0.04, "spin–orbit": 0.01}, "dissociation_energy_of_Mo(NCMe)2⁺_into_these_in_ωB97M-V_eV": 2.0}, {"dissociative ionisation": "e⁻ + Mo(NCMe)2 → Mo(NCMe) + MeCN⁺ + 2 e⁻", "eV": {"ωB97M-V": 13.57, "PBE0-D3(BJ)": 13.63, "r²SCAN-D4": 13.58, "B2GP-PLYP-D3(BJ)": 14.01, "CCSD(T)": 13.98}, "agreement": "They agree on its sign, and span 0.44 eV (3% of ωB97M-V's).", "of_which_eV": {"zero-point": -0.2, "spin–orbit": 0.01}, "dissociation_energy_of_Mo(NCMe)2⁺_into_these_in_ωB97M-V_eV": 8.46}, {"dissociative attachment": "e⁻ + Mo(NCMe)2 → Mo(NCMe)⁻ (rearranged) + MeCN", "eV": {"ωB97M-V": -0.67, "PBE0-D3(BJ)": -0.24, "r²SCAN-D4": -0.15, "B2GP-PLYP-D3(BJ)": -0.35, "CCSD(T)": -0.58}, "agreement": "They agree on its sign, and span 0.52 eV (78% of ωB97M-V's).", "of_which_eV": {"zero-point": -0.23, "spin–orbit": 0.0}, "dissociation_energy_of_Mo(NCMe)2⁻_into_these_in_ωB97M-V_eV": 1.42}, {"ion pair": "e⁻ + Mo(NCMe)2 → Mo(NCMe)⁻ (rearranged) + MeCN⁺ + e⁻", "eV": {"ωB97M-V": 11.19, "PBE0-D3(BJ)": 11.54, "r²SCAN-D4": 11.53, "B2GP-PLYP-D3(BJ)": 11.71, "CCSD(T)": 11.56}, "agreement": "They agree on its sign, and span 0.52 eV (5% of ωB97M-V's).", "of_which_eV": {"zero-point": -0.37, "spin–orbit": 0.0}}]}], "notes": ["In ωB97M-V the lowest dissociative ionisation here is e⁻ + Mo(NCMe)2 → Mo(NCMe)⁺ (rearranged) + MeCN + 2 e⁻, at 7.11 eV. It's the lowest in the other methods too.", "Of the thresholds given, the lowest whose ion keeps its own bonds is e⁻ + Mo(NCMe)2 → Mo(NCMe) + MeCN⁺ + 2 e⁻, at 13.57 eV."]}, "structures": [{"species": "Mo(NCMe)2", "spin": "triplet", "⟨S²⟩_in_ωB97M-V": 2.02, "spins_relaxed": ["singlet", "triplet", "quintet"], "electronic_energies_of_other_low_spins_over_this_one_eV": {"singlet": {"ωB97M-V": 0.33, "PBE0-D3(BJ)": 0.33, "r²SCAN-D4": 0.25, "B2GP-PLYP-D3(BJ)": 0.26, "note": "This is a mixture of spins (⟨S²⟩ is 1.00 in ωB97M-V), so the pure singlet's gap may differ much. It's probably about twice as large."}}, "starts_relaxed": {"by the learned potential": 46, "by DFT": 9}, "in_ωB97X-D3(BJ)": {"parts": [{"part": "Mo", "count": 1, "Hirshfeld_charge_e": 0.56, "Hirshfeld_spin": 1.94}, {"part": "NCMe", "count": 2, "distances_Å": {"Mo–N": 1.979}, "Hirshfeld_charge_e": -0.28, "Hirshfeld_spin": 0.03}], "angles_degrees": {"N–Mo–N": [134]}, "zero_point_energy_eV": 2.564, "atoms_Å": "Mo 0.000 0.000 0.000; C -3.202 -0.691 -0.952; C -1.903 -0.603 -0.231; N -1.397 -1.172 0.769; H -3.031 -1.181 -1.923; H -3.592 0.316 -1.163; H -3.943 -1.270 -0.381; C 0.560 0.369 -3.345; C 0.694 0.131 -1.882; N 1.592 -0.323 -1.130; H 1.529 0.277 -3.859; H -0.139 -0.376 -3.758; H 0.125 1.361 -3.534"}}, {"species": "Mo(NCMe)2⁺", "spin": "sextet", "⟨S²⟩_in_ωB97M-V": 8.76, "spins_relaxed": ["doublet", "quartet", "sextet"], "starts_relaxed": {"by the learned potential": 80, "by DFT": 7}, "in_ωB97X-D3(BJ)": {"parts": [{"part": "Mo", "count": 1, "Hirshfeld_charge_e": 0.45, "Hirshfeld_spin": 4.65}, {"part": "NCMe", "count": 2, "distances_Å": {"Mo–N": 2.151}, "Hirshfeld_charge_e": 0.27, "Hirshfeld_spin": 0.18}], "angles_degrees": {"N–Mo–N": [180]}, "zero_point_energy_eV": 2.564, "atoms_Å": "Mo 0.000 0.000 0.000; C -3.457 -2.625 1.946; C -2.398 -1.821 1.349; N -1.563 -1.188 0.879; H -3.021 -3.311 2.687; H -3.962 -3.205 1.160; H -4.183 -1.963 2.440; C 3.455 2.629 -1.942; C 2.397 1.823 -1.347; N 1.563 1.189 -0.878; H 4.423 2.339 -1.508; H 3.474 2.461 -3.029; H 3.264 3.692 -1.738"}}, {"species": "Mo(NCMe)2⁻", "spin": "quartet", "⟨S²⟩_in_ωB97M-V": 3.78, "spins_relaxed": ["doublet", "quartet", "sextet"], "electronic_energies_of_other_low_spins_over_this_one_eV": {"doublet": {"ωB97M-V": 0.13, "PBE0-D3(BJ)": 0.13, "r²SCAN-D4": 0.06, "B2GP-PLYP-D3(BJ)": -0.04}}, "starts_relaxed": {"by the learned potential": 61, "by DFT": 12}, "in_ωB97X-D3(BJ)": {"parts": [{"part": "Mo", "count": 1, "Hirshfeld_charge_e": 0.45, "Hirshfeld_spin": 2.65}, {"part": "NCMe", "count": 1, "distances_Å": {"Mo–N": 3.364}, "Hirshfeld_charge_e": -0.91, "Hirshfeld_spin": 0.26}, {"part": "NCMe", "count": 1, "distances_Å": {"Mo–N": 2.028}, "Hirshfeld_charge_e": -0.53, "Hirshfeld_spin": 0.09}], "angles_degrees": {"N–Mo–N": [140]}, "zero_point_energy_eV": 2.4, "atoms_Å": "Mo 0.000 0.000 0.000; C 1.987 -0.593 -0.628; C -0.830 -1.608 -1.253; N -1.342 -2.440 -1.886; H 2.774 0.065 -0.208; H 2.079 -0.572 -1.731; H 2.213 -1.632 -0.316; C -0.586 3.356 0.777; C -0.385 1.868 0.760; N -0.361 1.036 1.706; H -0.851 3.724 1.784; H 0.339 3.854 0.445; H -1.375 3.643 0.064"}}], "notes_on_the_results": {"doubts": ["ωB97M-V is 0.41 eV from CCSD(T) for e⁻ + Mo(NCMe)2 → Mo(NCMe) + MeCN⁺ + 2 e⁻ (and over 0.35 eV for 1 more threshold), so the main value is unsure.", "CCSD(T) is unsure, since its triples move it by 0.85 eV for e⁻ + Mo(NCMe)2 → Mo(NCMe)⁺ (rearranged) + MeCN + 2 e⁻ (and over 0.6 eV for the adiabatic ionisation energy and 2 more thresholds).", "The methods disagree on the spin of Mo(NCMe)2⁻: the doublet is lower in B2GP-PLYP-D3(BJ), by up to 0.04 eV. The relaxed Mo(NCMe)2⁻ is taken as the quartet in every method."]}, "run_times": ["search over shapes, conformers and spins, with the learned potential OrbMol-v2, 2 runs (7 to 13 atoms): 27 to 72 s each on 4 vCPUs (AMD EPYC, Intel Xeon).", "ωB97X-D3(BJ) relaxations of a neutral species, with its vibrations, and its single points in four functionals and with spin–orbit coupling, and its ions at that structure, its Hartree–Fock orbitals and its dipole in small fields, in PySCF (13 atoms): 4,871 s on 8 vCPUs (AMD EPYC).", "CCSD(T) in a quadruple-zeta basis, in PySCF, 8 runs (13 atoms): 2,273 to 9,792 s each on 16 vCPUs (AMD EPYC, Intel Xeon).", "search over the ions' shapes, conformers and spins, with the learned potential OrbMol-v2, 3 runs (6 to 13 atoms): 21 to 194 s each on 4 vCPUs (AMD EPYC, Intel Xeon).", "ωB97X-D3(BJ) relaxations of a cation, with its vibrations, and its single points in four functionals and with spin–orbit coupling, in PySCF (13 atoms): 1,031 s on 8 vCPUs (Intel Xeon).", "ωB97X-D3(BJ) relaxations of an anion, with its vibrations, and its single points in four functionals and with spin–orbit coupling, in PySCF (13 atoms): 1,903 s on 8 vCPUs (Intel Xeon).", "ωB97X-D3(BJ) relaxations of an anion, with its vibrations, and its single points in four functionals and with spin–orbit coupling, in PySCF, 4 runs (7 to 13 atoms): 412 to 1,059 s each on 4 vCPUs (AMD EPYC).", "ωB97X-D3(BJ) relaxations of a neutral species, with its vibrations, and its single points in four functionals and with spin–orbit coupling, and its ions at that structure, its Hartree–Fock orbitals and its dipole in small fields, in PySCF, 2 runs (6 to 7 atoms): 127 to 1,146 s each on 4 vCPUs (AMD EPYC, Intel Xeon).", "CCSD(T) in a quadruple-zeta basis, in PySCF, 8 runs (7 atoms): 233 to 752 s each on 8 vCPUs (AMD EPYC, Intel Xeon).", "ωB97X-D3(BJ) relaxations of a cation, with its vibrations, and its single points in four functionals and with spin–orbit coupling, in PySCF, 2 runs (6 to 7 atoms): 126 to 561 s each on 4 vCPUs (AMD EPYC).", "CCSD(T) in a quadruple-zeta basis, in PySCF, 2 runs (6 atoms): 38 to 49 s each on 4 vCPUs (AMD EPYC, Intel Xeon).", "ωB97X-D3(BJ) relaxations of an anion, in PySCF (6 atoms): 135 s on 4 vCPUs (AMD EPYC)."]}